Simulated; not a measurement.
{"formula": "CsYTiS4", "space_group": "P2_1/m", "property": "orbital make-up of the electronic states", "method": {"name": "r²SCAN+rVV10, with Löwdin's projections of the states", "program": "our DFT code", "known_error": "In our tests on 61 crystals, our DFT code and VASP agreed within 0.05 eV on a centre and 1 point on a share nine times in ten, but another choice of orbitals often changes a share by 10 to 60% of itself, and typically moves a centre by 0.1 eV, or by 0.3 for an early metal's d and 0.7 for a metal's p."}, "notes": ["Our DFT code projects the states on free atoms' orbitals, made orthogonal by Löwdin's method, and our own script averages over energy, so counts and shares are approximate.", "A shell's centre is the mean energy of the middle 80% of its filled states, over all its element's atoms, and its marks are the means around their 10% and 90% points. Its count includes its share of the bonds, so a formally empty shell has one too.", "Energies are from the valence-band top, and states are counted down to −17 eV. A shell may have gaps between its marks, so its centre is a mean and needn't be a level. Weight in a distant band can pull a mark far out, and the centre too.", "The shares of the highest filled and the lowest empty state are means over any states that are degenerate with them. Those within 0.3 eV can differ, since a flatter band nearby can outweigh that state.", "The rest of the states lies in shells that aren't named, such as most elements' outer s, or in no orbital, as between the atoms. Most metals' empty p shells aren't projected on, so their neighbours' counts and shares take in part of that weight.", "The empty d shell of Cs isn't projected on, so the other atoms' shares take in part of that weight.", "The d shell of Y is wide enough to take in part of the neighbours' states, so its weight in the filled states can be too high.", "These states are calculated without spin–orbit coupling, which would split Cs 5p.", "The remaining notes are on the crystal's structure and ground state.", "The gap in r²SCAN+rVV10 is typically 20 to 30% too narrow, by our tests."], "values": {"filled_shells": {"Cs 5p": {"electrons_per_atom": 6.0, "centre_eV": -7.39, "lower_mark_eV": -7.5, "upper_mark_eV": -7.2}, "Y 4d": {"electrons_per_atom": 1.7, "centre_eV": null, "lower_mark_eV": null, "upper_mark_eV": -0.9}, "Ti 3d": {"electrons_per_atom": 2.7, "centre_eV": null, "lower_mark_eV": null, "upper_mark_eV": -1.1}, "S 3p": {"electrons_per_atom": 4.7, "centre_eV": -1.71, "lower_mark_eV": -3.0, "upper_mark_eV": -0.6}}, "shares_within_0.3_eV_of_the_valence_band_top_percent": {"S 3p": 94, "Ti 3d": 2, "Y 4d": 2, "the rest": 2}, "shares_within_0.3_eV_of_the_conduction_band_bottom_percent": {"Ti 3d": 58, "Y 4d": 19, "S 3p": 15, "the rest": 8}, "shares_of_the_highest_filled_state_percent": {"S 3p": 96, "Y 4d": 1, "Ti 3d": 1, "the rest": 2}, "shares_of_the_lowest_empty_state_percent": {"Ti 3d": 66, "Y 4d": 14, "S 3p": 12, "the rest": 8}}, "structure": {"cell": {"a": 6.542, "b": 6.748, "c": 9.426, "beta": 109.59}, "sites": [["Cs", "2e", 0.2373, 0.25, 0.4424], ["Y", "2e", 0.2846, 0.25, 0.9556], ["Ti", "2e", 0.7267, 0.25, 0.8373], ["S", "2e", 0.9303, 0.25, 0.6885], ["S", "2e", 0.9487, 0.25, 0.0723], ["S", "4f", 0.4877, 0.5042, 0.8062]], "relaxed_in": "r²SCAN+rVV10", "starting_structure": "a calculated one from the Alexandria database"}, "ground_state": {"method": "r²SCAN+rVV10", "program": "our DFT code", "energy_above_hull_meV_per_atom": 33, "magnetic_order": "none"}, "notes_on_the_results": {"notes": ["Part of Y 4d lies far down, among the s bands, which pull its lower mark down to −11.4 eV, and can pull its centre too, which comes out at −3.05 eV, so neither is given as a value.", "Part of Ti 3d lies far down, among the s bands, which pull its lower mark down to −6.4 eV, and can pull its centre too, which comes out at −1.96 eV, so neither is given as a value.", "The highest energy at which Cs 5p holds most of the states is −7.23 eV, and the next band begins 3.60 eV above that."]}, "run_times": {"this_property": ["Our DFT code, r²SCAN+rVV10 single point with density of states (14 atoms, 48 k-points, 567-point k-mesh for the density of states): 55 s on 16 vCPUs (Intel Xeon)."]}}